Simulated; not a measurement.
{"formula": "AuSe2O5", "space_group": "C2/c", "property": "lattice thermal conductivity", "of": {"temperature_K": 600}, "method": {"name": "the phonons' Boltzmann equation with three-phonon, four-phonon and isotope scattering but none by spins, and wave-like tunnelling between branches, on forces from r²SCAN+rVV10", "program": "The DFT code, phono3py 4.13 and FourPhonon 1.3, with our own scripts for the force constants", "known_error": "Our test against measurement left out runs that failed such a check."}, "notes": ["The crystal is taken as perfectly ordered, and any mixing of its elements on one kind of site, as in a solid solution, would usually lower the conductivity, and greatly if their masses differ widely.", "The forces are those of the antiferromagnetic state that was calculated, at 0 K. Heat that the spins carry is left out, and so is their scattering of phonons. That scattering would lower the lattice's part, above all where the spins are disordered. In our test at 300 K, MnF₂, MnO and MnTe, and NiO and Fe₂O₃ with a U, came out at 0.7 to 1.4 times their measured conductivities, but Cr₂O₃ at 3.4 times.", "Wavevectors q are in the reciprocal axes of the conventional cell.", "The values leave out spin–orbit coupling.", "The remaining notes are on the crystal's structure and ground state.", "Without a U, the gap in r²SCAN+rVV10 of a compound with moments on an open d shell can be several times too narrow.", "r²SCAN+rVV10 can choose the wrong magnetic order, or give one to a crystal that really has none."], "caution": "Some of these results are doubtful; see the notes after them.", "structure": {"cell": {"a": 12.244, "b": 5.807, "c": 7.086, "beta": 108.6}, "sites": [["Au", "4a", 0, 0, 0], ["Se", "8f", 0.1417, 0.4188, 0.326], ["O", "4e", 0, 0.5493, 0.25], ["O", "8f", 0.1324, 0.2423, 0.511], ["O", "8f", 0.1332, 0.2438, 0.1329]], "relaxed_in": "r²SCAN+rVV10", "starting_structure": "a guess, made by putting other elements into another crystal's structure, and relaxing or resizing it with learned potentials"}, "values": {"conductivity_W_per_m_K": null}, "ground_state": {"method": "r²SCAN+rVV10", "program": "dft", "energy_above_hull_meV_per_atom": 56, "magnetic_order": "antiferromagnetic"}, "notes_on_the_results": {"notes": ["The conductivity isn't settled, since much of the heat would pass by tunnelling between modes, which this method overestimates in a crystal of weakly bound layers, chains or molecules.", "The solution itself came to 1.43 W/(m K), as a mean over directions. That and the figures below may be far off, and count as no values. The force constants were fitted to the forces in 46 randomly displaced supercells, with Born charges found by perturbation theory with PBEsol+U, on the crystal as relaxed in that, with a U of 2.5 eV on Au.", "By direction, the solution came to 1.15 W/(m K) along a, 1.47 along b and 1.67 along c. The lowest isn't settled, since much of it is tunnelling between modes, which this method overestimates across weakly bound layers or chains. The middle principal value, 1.47, may be too high, since 21% of it is tunnelling between modes, which this method overestimates across weakly bound chains or molecules.", "The heat capacity is 2.58 MJ/(m³ K). In displacements as large as classical thermal motion's, the cubic forces are 23% of the harmonic ones. The strongest bonds set that figure, which says little of a loosely held atom. Over all the modes, most of which carry little heat, the phonons' widths are on average 5.8% of their frequencies. Four-phonon collisions make 16% of the scattering of those that carry the heat.", "Half of the heat is carried by phonons below 34 cm⁻¹, and nine tenths below 177, in a spectrum that reaches 818 and whose widest gap runs from 597 to 676. Half is carried by free paths of over 11 nm, in modes that hold 1.1% of the heat capacity. Half is carried by phonons that are faster than 1.7 km/s, and half by those that live longer than 6.8 ps. These medians follow whichever modes still carry the heat, so more scattering can raise them.", "By frequency, in steps of 50 cm⁻¹ from zero, the shares of the heat are 71, 10, 7, 2, 1, 2 and 2%, with 4% above 350. By branch, counted from the lowest at each wavevector, the first 6 carry 26, 26, 21, 2, 1 and 1%, and the other 42 together 23%.", "These are the 8 modes with the largest shares of the heat on this mesh of 378 wavevectors, each with its number of equivalent wavevectors, its frequency, speed and lifetime, and their joint share: branch 3 at q = (0, 1/9, 0), ×2, 18 cm⁻¹, 2.8 km/s, 25 ps, 2.2%; branch 1 at q = (0, 0, 1/7), ×2, 13 cm⁻¹, 1.9 km/s, 47 ps, 2.2%; branch 3 at q = (1/3, 0, 0), ×2, 30 cm⁻¹, 2.8 km/s, 16 ps, 2.1%; branch 2 at q = (0, 1/9, 0), ×2, 12 cm⁻¹, 1.9 km/s, 48 ps, 1.9%; branch 3 at q = (0, 1/9, 1/7), ×4, 29 cm⁻¹, 2.8 km/s, 11 ps, 1.9%; branch 3 at q = (0, 0, 1/7), ×2, 19 cm⁻¹, 2.6 km/s, 20 ps, 1.9%; branch 3 at q = (1/3, 0, −1/7), ×2, 27 cm⁻¹, 2.6 km/s, 14 ps, 1.7%; branch 2 at q = (1/3, 1/9, −1/7), ×4, 23 cm⁻¹, 1.8 km/s, 17 ps, 1.6%. The modes nearest Γ also stand for the longer waves that the mesh misses, so their shares, and those of the lowest frequencies, depend on the mesh. The four-phonon rates are sampled at random, so the lifetime and share of a mode that is scattered mostly that way can be far off.", "It would be 16% higher without four-phonon scattering, the same with one isotope of each element, and 1% higher by relaxation times. Tunnelling between modes gives 22% of it, or 0.32 W/(m K), which is left out of the shares of the heat above. Our own correction for the longest sound waves, which phono3py's mesh samples poorly, gives 11% of the conductivity. In grains of 100 nm, whose walls scatter every phonon, it is 1.25 W/(m K), or 87% as much. That includes 0.32 W/(m K) of tunnelling, which was calculated again with the walls' scattering added to the modes' widths. Of the heat in those grains, tunnelling aside, half is carried below 38 cm⁻¹ and nine tenths below 240, and the lowest three branches carry 68%. Tunnelling isn't calculated again for the mean values without four-phonon scattering and with one isotope of each element, but is held at 0.32 W/(m K).", "By the fitted force constants, the lowest optical mode at Γ is 57 cm⁻¹, with 75% of its kinetic energy on Au, 15% on Se and 11% on O; and the lowest mode of the waves that double the cell, at the zone-boundary point q = (1, 0, 0), is 33 cm⁻¹, moving the atoms mostly along c, with 59% of its kinetic energy on Au, 26% on Se and 15% on O. Under 40 cm⁻¹ the fit can be off by tens of cm⁻¹, and can hide a weak instability. A mode can be low because its atoms are heavy, so these shares needn't show which atom is held most loosely.", "At 600 K its phonons are strongly damped. Heat then also shifts their frequencies, which is left out, and can change the value by a third or more.", "A separate calculation of its harmonic spectrum, by frozen waves, found no imaginary mode at its own wavevectors."]}, "run_times": {"this_property": ["Drawing of randomly displaced supercells: 2 s on 4 vCPUs (Intel Xeon).", "r²SCAN+rVV10 single point, 50 runs (spin-polarised): from 25 s (160 atoms, 2 k-points) to 5.5 min (160 atoms, 8 k-points) on 16 vCPUs, summing to 83 min.", "PBEsol+U single point, 2 runs (32 atoms, 24 k-points, spin-polarised): 22 to 39 s each on 4 vCPUs (Intel Xeon).", "PBEsol+U single point (32 atoms, 96 k-points, spin-polarised): 12 s on 16 vCPUs (AMD EPYC).", "PBEsol+U search for the lowest filling of the orbitals (32 atoms, 9 k-points, spin-polarised, light settings): 28 s on 4 vCPUs (Intel Xeon).", "PBEsol+U relaxation, 2 runs (32 atoms, spin-polarised): 22 s (48 k-points, 10 steps) and 37 s (90 k-points, 2 steps) on 16 vCPUs.", "PBEsol+U single point with band energies, 2 runs (32 atoms, 90 k-points, spin-polarised): 17 s (bands at 29 k-points) and 52 s (bands at 101 k-points) on 16 vCPUs.", "PBEsol+U DFPT permittivity and Born charges with their ground state (32 atoms, 90 k-points, further k-points of its own for the field's response, spin-polarised): 2.5 min on 16 vCPUs (AMD EPYC).", "phono3py and FourPhonon, phonon Boltzmann transport with three-phonon scattering and randomly sampled four-phonon processes, after a fit of force constants to given forces (16 atoms, 378 three-phonon q-points): 4.0 min on 16 vCPUs (AMD EPYC).", "Together these used 25 vCPU-hours."]}}